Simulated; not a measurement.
{"formula": "Ru2HfSi", "space_group": "Fm-3m", "property": "surface energy and band edges", "of": {"face": "(1 1 1)", "terminations": ["Si, with Ru at 0.89 Å beneath it as cut", "Ru, with Hf at 0.89 Å beneath it as cut"]}, "method": {"name": "r²SCAN on a slab", "program": "dft"}, "notes": ["The cut breaks 24.5 Ru–Si (2.66 Å), 18.3 Hf–Si (3.07 Å) and 12.2 Ru–Hf (2.66 Å) bonds per nm², besides 18.3 Ru–Ru (3.07 Å) contacts, for the two new faces together.", "The slab's two sides differ, so its energy and stress are their means, and any pair of numbers is in the order of the terminations.", "The slab is bare and stoichiometric. A learned potential (PET-OMat) chose its cut.", "The values leave out spin–orbit coupling.", "The remaining notes are on the crystal's structure and ground state.", "In an intermetallic compound, boride, carbide or silicide of a transition metal, the gap in r²SCAN can be too wide as well as too narrow."], "caution": "Some of these results are doubtful; see the notes after them.", "structure": {"cell": {"a": 6.146}, "sites": [["Ru", "8c", 0.25, 0.25, 0.25], ["Hf", "4a", 0, 0, 0], ["Si", "4b", 0.5, 0.5, 0.5]], "relaxed_in": "r²SCAN", "starting_structure": "a calculated one from the Open Quantum Materials Database", "slab": {"atoms": 24, "thickness_A": 21.3, "surface_cell": {"a": 4.35, "b": 4.35, "gamma": 120.0}}}, "values": {"mean_surface_energy_J_per_m2": null, "ionisation_energy_eV": null, "electron_affinity_eV": null}, "ground_state": {"method": "r²SCAN", "program": "dft", "energy_above_hull_meV_per_atom": 0, "magnetic_order": "none"}, "notes_on_the_results": {"notes": ["As cut, the slab has an electric field inside, from a polar cut or from charge that passes between its sides, and it wasn't relaxed. Another termination of this face needn't have one. Such a field tilts a slab's levels, and makes its energy depend on its thickness. So its figures are unreliable, and none is given as a value."], "on_the_method": {"known_error": "None applies, since it gives no value."}}, "run_times": {"this_property": ["The learned potential PET-OMat, first guess at the structure, which DFT may not use (4 atoms): 11 s on 4 vCPUs (AMD EPYC).", "The learned potential PET-OMat, screening and relaxations of candidate slabs, 3 runs (at most 128 atoms): from 23 s (1 face) to 87 s (8 faces) on 16 vCPUs (AMD EPYC), summing to 2.6 min.", "r²SCAN relaxation in a fixed cell, 12 runs (cell with vacuum): from 23 s (28 atoms, 54 k-points, 4 steps) to 2.3 min (48 atoms, 45 k-points, 5 steps) on 16 vCPUs (AMD EPYC), summing to 9.2 min.", "r²SCAN single point, 13 runs: from 19 s (40 atoms, 16 k-points, cell with vacuum) to 3.9 min (48 atoms, 104 k-points, cell with vacuum) on 16 vCPUs, summing to 16 min.", "r²SCAN single point, 9 runs: from 8 s (4 atoms, 490 k-points) to 90 s (8 atoms, 1,782 k-points) on 4 vCPUs, summing to 7.1 min.", "HSE06 single point (4 atoms, 6×6×6 k-mesh): 7 s on 16 vCPUs (AMD EPYC).", "r²SCAN single point with band energies, 2 runs (4 atoms, bands at 1 k-point): 4 s (6×6×6 k-mesh) and 4 s (7×7×7 k-mesh) on 4 vCPUs (AMD EPYC).", "r²SCAN single point with band energies (56 atoms, 81 k-points, bands at 16 k-points, cell with vacuum): 1.9 min on 16 vCPUs (AMD EPYC).", "HSE06 single point, 4 runs (cell with vacuum): from 1.7 min (32 atoms, 15 k-points) to 4.2 min (40 atoms, 16 k-points) on 16 vCPUs, summing to 9.8 min.", "Together these used 11 vCPU-hours.", "These runs were for 5 cuts of its faces together."]}}